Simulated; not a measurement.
{"formula": "Sr2LaAu", "space_group": "P4mm", "property": "magnetic ground state among collinear orders", "method": {"name": "r²SCAN", "program": "dft", "known_error": "On metals with no moment on V to Ni or in an f shell in our tests, it told rightly whether a magnet has a net moment or is an antiferromagnet in 4 of 7, gave moments to 7 of 18 that have no magnetic order, and made weak magnets' moments several times too large. Its competing phases and elements may have used any of our builds. Put on one zero, their energies agreed within 0.13 meV per atom in nine of ten, but about one magnetic run in fifty ended in another state."}, "notes": ["The moments are spins alone, and a site's is that within a sphere whose radius is about 0.4 of its atom's shortest bond.", "The values leave out spin–orbit coupling."], "caution": "Some of these results are doubtful; see the notes after them.", "structure": {"cell": {"a": 3.885, "c": 10.395}, "sites": [["Sr", "1a", 0, 0, 0], ["Sr", "1b", 0.5, 0.5, 0.3395], ["La", "1a", 0, 0, 0.658], ["Au", "1b", 0.5, 0.5, 0.8047]], "relaxed_in": "r²SCAN", "starting_structure": "a calculated one from the Alexandria database"}, "values": {"magnetic_order": "antiferromagnetic", "kind_of_order_is_decided_in_this_method": true, "net_moment_μB_per_formula_unit": 0.0, "site_moments_μB": {"La": [0.08, -0.08]}, "list_of_orders": [{"order": "the ground state's order", "energy_meV_per_magnetic_atom": -13.2}, {"order": "parallel spins with another filling of the orbitals", "energy_meV_per_magnetic_atom": -5.4}, {"order": "parallel spins", "energy_meV_per_magnetic_atom": 0}, {"order": "no moments", "energy_meV_per_magnetic_atom": 31}]}, "ground_state": {"method": "r²SCAN", "program": "dft", "energy_above_hull_meV_per_atom": 71}, "notes_on_the_results": {"notes": ["By their coarse meshes of k-points, the list's energies can be several meV off.", "Spins are parallel out to 8.69 Å, and opposed in all of the La–La pairs at 10.39 Å and in none at 10.99 Å. The spins form alternating (001) layers, 10.4 Å apart. Only some starts reach its moments, and DFT often gives such a metal moments that the real one lacks, so this one's may not be real.", "This is the lowest state found from five collinear starts. The list's distances and energies, per La, are from rougher runs with fewer k-points, on the structure relaxed from parallel spins. With the two compared states relaxed and with the full k-points, this state lies 15.5 meV per La below the state that is the list's zero. Most of the moment lies outside the spheres of the atoms that count as magnetic, so these energies aren't couplings between those atoms' spins."]}}